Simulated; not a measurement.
{"subject": "A step of wet etching: the Si–N bond of SiF₃–NH₂, attacked in water by OH⁻, with 3 further water molecules", "context": "The cluster is a free molecule that stands for one site of silicon nitride, with no lattice to hold it. The etchant is met in TMAH, KOH and ammonia baths. Clusters and etchants are crossed systematically, so this needn't be a workable etch, and one step's rate isn't a film's etch rate.", "cluster_smiles": "F[Si:1](F)(F)[NH2:2]", "etchant_smiles": "[OH-:3]", "numbered_atoms": "1 is the centre, 2 leaves it, and 3 or an atom like it attacks. Protons on N, O, S and halogens are free to move, so the names are of the starting forms.", "total_charge": -1, "method": {"search": "A learned potential (OrbMol-v2), with a correction for the solvent that we fitted to DFT, searched at random for the complexes, intermediates and saddles, with protons passing directly or by way of the other molecules. It kept only paths on which the named etchant breaks the named bond, though a water may bind the centre too, and which leave the cluster's other bonds whole. So an attack by another of the molecules, on another bond or on a capping group may be faster. Most of that search ran on a quicker network that we taught to copy the potential, which then refined the lowest. All structures are closed shells, so no path by way of radicals, or of the solid's own electrons and holes, was searched.", "structures_and_vibrations": "B3LYP-D4 in PySCF, in a C-PCM continuum of water with SMD's radii (but at least 2 Å for metals), then converged the lowest candidates, followed each saddle downhill to both its ends by relaxations in short steps, and gave the vibrations, by differences of its forces. Its basis is def2-SVP on H to F, and def2-TZVP on heavier atoms without the main groups' f functions, with diffuse functions on N, chalcogens and halogens. Every structure, vibration and energy here is from DFT or beyond. ", "energies": "Final energies are single points by PySCF, in the def2-TZVPD basis with density fitting, in SMD's continuum of water at 25 °C, with SMD18's radii for Br and I and at least 2 Å for each metal. Elements past Kr have def2's scalar-relativistic core potentials, and there is no other relativity, no spin–orbit coupling and no counterpoise correction. The second continuum is C-PCM, with 1.2 times the van der Waals radii (1.32 Å for H, and at least 2.4 Å for metals) and no surface tensions. The values in a vacuum are on the same structures. There most ions with two or more negative charges don't bind their last electrons, which only the basis holds in. CCSD(T) is a composite estimate of its basis limit in a vacuum, with ωB97M-V's solvation energy added: Hartree–Fock in quadruple zeta, MP2's correlation extrapolated from triple and quadruple zeta (both by PySCF), and Psi4's DLPNO-CCSD(T) less its local MP2 in triple zeta, with its normal cut-offs, but for a tight one on pairs and looser ones on triples. The bases are jun-cc-pV(n+d)Z for H, B to F and Al to Cl, cc-pwCVnZ for the d block, and aug-cc-pwCVnZ less its highest diffuse shell for the heavier p block, with core potentials from Cu on. The d block's outer cores and the heavier p block's d shells are correlated, and other cores are frozen. On 14 small reactions of ours, the local approximation was 0.014 eV (0.6% of their mean size) from canonical CCSD(T) on average, and at most 0.04 eV (3%), and bound every complex a little too weakly.", "charges_and_bond_orders": "Charges, Wiberg's bond orders (both in intrinsic atomic orbitals) and frontier levels are ωB97M-V's in SMD. Atoms are numbered by their lines in that point's own structure, and angles are in degrees.", "free_energies": "A free energy adds to each method's energy the zero-point and thermal terms of a rigid rotor and harmonic oscillator, with Grimme's free-rotor entropy for soft modes, at 1 mol/L. Each state is the lowest arrangement that was found for it, with no symmetry number or entropy of conformers, so values are for one bond. Changes of conformer and of hydrogen bonds, the moves of protons away from an intermediate's centre or within the reactants' and products' complexes, and a metal's uptake of water are all taken to be fast.", "barriers_and_rates": "The barrier is the largest rise in free energy along the path, from the separate reactants, their complex, or any intermediate that is reached before that rise's top. B3LYP-D4, with estimated thermal terms, judges which minima off the path are so reached. But where such a minimum seemed deep enough to raise the barrier, and its way in lay within about 30 kJ/mol of that top, ωB97M-V at 25 °C settles it for all methods. Every method's barrier is along the path that is lowest by ωB97M-V, which needn't be its own lowest. Rates are Eyring's, with no tunnelling or recrossing. The continuum is that of pure water at 25 °C at every temperature, which is a rough stand-in for a hot or concentrated bath, and its own entropy is counted in the energy. Bringing molecules together costs a gas's entropy here, so a barrier from the separate reactants probably grows too fast with temperature, by roughly 15 kJ/mol in 100 K, and these rates give no reliable activation energy."}, "known_errors": "These calculations missed their check against measurements, in every method. On 31 measured rates of molecules in water, ωB97M-V's barriers are 13 kJ/mol (17%) off on average, which is over a hundredfold in rate. It orders 49 of 53 clearly different pairs of molecules' rates rightly, but its differences are about as far off as the measured ones are large. Against 19 etch rates of Si, Ge and their compounds, each taken as one site's barrier, it's 27 kJ/mol (30%) off, and orders only 16 of 21 clear pairs rightly, so it doesn't predict selectivities. Its 22 activation energies are 30 kJ/mol (51%) too low on average. No molecule tested an oxidation, fluoride's attack on Si, or any bond of Si or Ge but Si–O, and nothing tested HfO₂, ZrO₂, a low-k film or any III–V compound but AlN. For Si–N bonds, ωB97M-V's barriers are 38 kJ/mol (40%) too low on average against six etch rates of silicon nitride, and they wrongly make it faster than silica in dilute HF. Water's own path also runs in such a bath, so a barrier above water's doesn't mean that this etchant slows the step. In our own tests, three new searches in place of the one, with an earlier and less thorough way of following them up, moved 102 barriers by 4 kJ/mol (6%) on average, 13 of them by over 10, and by at most 26. Converging and vibrating the structures again in a triple-zeta basis on every atom moved 21 smaller cases' barriers by 1.2 kJ/mol (1.4%) on average, and by at most 4. The forces leave out the grid's response. Adding it, on a finer grid, moved 34 structures' free energies by 0.3 kJ/mol on average (0.4% of a typical barrier), and by at most 3.", "separate_reactants": {"about": "The zero of every level is the cluster alone at 1 mol/L, and the etchant together with its waters at 1 mol/L, each in the continuum.", "cluster": {"centre": "Si2", "centre's_charge": 2.1, "centre's_neighbours": [{"atoms": "Si2–N1", "group": "NH₂, which leaves", "length_ang": 1.658, "bond_order": 0.9, "charge": -1.08, "hydrogen_bonds_accepted": 0}, {"atoms": "Si2–F3", "group": "F", "length_ang": 1.592, "bond_order": 0.65, "charge": -0.57, "hydrogen_bonds_accepted": 0, "angle_from_the_leaving_atom": 111}, {"atoms": "Si2–F4", "group": "F", "length_ang": 1.592, "bond_order": 0.65, "charge": -0.57, "hydrogen_bonds_accepted": 0, "angle_from_the_leaving_atom": 111}, {"atoms": "Si2–F5", "group": "F", "length_ang": 1.598, "bond_order": 0.64, "charge": -0.58, "hydrogen_bonds_accepted": 0, "angle_from_the_leaving_atom": 118}], "highest_filled_eV": -10.824, "lowest_empty_eV": 0.757}, "etchant_with_its_waters": {"molecules": "OH⁻ + 3 H₂O", "highest_filled_eV": -9.85}}, "mechanism": "associative: the centre takes a new group, and the bond breaks afterwards", "lowest_path_found": [{"point": "the reactants' complex", "molecules": "SiH₂NF₃ + OH⁻ + 3 H₂O", "free_energy_at_25_C_kJ_per_mol": {"ωB97M-V": 33.8, "PBE0-D3(BJ)": 32.0, "r²SCAN-D4": 28.6, "LC-ωPBE-D3(BJ)": 38.0, "CCSD(T)": 36.0, "ωB97M-V in C-PCM": 32.0}, "energy_without_thermal_terms_by_ωB97M-V_kJ_per_mol": -26.5, "centre": "Si2", "centre's_charge": 2.06, "centre's_neighbours": [{"atoms": "Si2–N5", "group": "NH₂, which leaves", "length_ang": 1.65, "bond_order": 0.94, "charge": -1.1, "hydrogen_bonds_accepted": 0}, {"atoms": "Si2–F1", "group": "F", "length_ang": 1.597, "bond_order": 0.65, "charge": -0.58, "hydrogen_bonds_accepted": 0, "angle_from_the_leaving_atom": 111}, {"atoms": "Si2–F3", "group": "F", "length_ang": 1.602, "bond_order": 0.63, "charge": -0.58, "hydrogen_bonds_accepted": 0, "angle_from_the_leaving_atom": 118}, {"atoms": "Si2–F4", "group": "F", "length_ang": 1.597, "bond_order": 0.64, "charge": -0.58, "hydrogen_bonds_accepted": 0, "angle_from_the_leaving_atom": 113}], "imaginary_modes_counted_as_real_per_cm": ["16i"]}, {"point": "saddle 1", "what": "Between the two ends of its descents, Si2–O6 forms.", "unstable_mode_per_cm": "72i", "that_mode_mostly_changes": ["Si2–O6"], "free_energy_at_25_C_kJ_per_mol": {"ωB97M-V": 39.6, "PBE0-D3(BJ)": 40.9, "r²SCAN-D4": 34.7, "LC-ωPBE-D3(BJ)": 45.9, "CCSD(T)": 43.1, "ωB97M-V in C-PCM": 35.8}, "energy_without_thermal_terms_by_ωB97M-V_kJ_per_mol": -23.9, "centre": "Si2", "centre's_charge": 2.05, "centre's_neighbours": [{"atoms": "Si2–N5", "group": "NH₂, which leaves", "length_ang": 1.651, "bond_order": 0.93, "charge": -1.09, "hydrogen_bonds_accepted": 0}, {"atoms": "Si2–F1", "group": "F", "length_ang": 1.599, "bond_order": 0.64, "charge": -0.58, "hydrogen_bonds_accepted": 0, "angle_from_the_leaving_atom": 117}, {"atoms": "Si2–F3", "group": "F", "length_ang": 1.604, "bond_order": 0.63, "charge": -0.59, "hydrogen_bonds_accepted": 0, "angle_from_the_leaving_atom": 108}, {"atoms": "Si2–F4", "group": "F", "length_ang": 1.599, "bond_order": 0.64, "charge": -0.58, "hydrogen_bonds_accepted": 0, "angle_from_the_leaving_atom": 117}, {"atoms": "Si2–O6", "group": "OH₂", "length_ang": 3.152, "bond_order": 0.05, "charge": -0.85, "hydrogen_bonds_accepted": 0, "angle_from_the_leaving_atom": 84}]}, {"point": "intermediate 1", "what": "an adduct", "molecules": "SiH₄NOF₃ + OH⁻ + 2 H₂O", "free_energy_at_25_C_kJ_per_mol": {"ωB97M-V": 13.3, "PBE0-D3(BJ)": 10.7, "r²SCAN-D4": 2.2, "LC-ωPBE-D3(BJ)": 13.1, "CCSD(T)": 19.6, "ωB97M-V in C-PCM": 8.7}, "energy_without_thermal_terms_by_ωB97M-V_kJ_per_mol": -56.3, "centre": "Si2", "centre's_charge": 1.97, "centre's_neighbours": [{"atoms": "Si2–N5", "group": "NH₂, which leaves", "length_ang": 1.695, "bond_order": 0.85, "charge": -1.06, "hydrogen_bonds_accepted": 0}, {"atoms": "Si2–F1", "group": "F", "length_ang": 1.64, "bond_order": 0.58, "charge": -0.61, "hydrogen_bonds_accepted": 0, "angle_from_the_leaving_atom": 123}, {"atoms": "Si2–F3", "group": "F", "length_ang": 1.686, "bond_order": 0.53, "charge": -0.65, "hydrogen_bonds_accepted": 0, "angle_from_the_leaving_atom": 93}, {"atoms": "Si2–F4", "group": "F", "length_ang": 1.64, "bond_order": 0.58, "charge": -0.61, "hydrogen_bonds_accepted": 0, "angle_from_the_leaving_atom": 123}, {"atoms": "Si2–O9", "group": "OH₂", "length_ang": 1.85, "bond_order": 0.43, "charge": -0.75, "hydrogen_bonds_accepted": 0, "angle_from_the_leaving_atom": 92}]}, {"point": "saddle 2", "what": "Between the two ends of its descents, H13 moves from O6 to O7 and H16 moves from O8 to O6.", "unstable_mode_per_cm": "442i", "that_mode_mostly_changes": ["O7–H13", "O6–H13"], "free_energy_at_25_C_kJ_per_mol": {"ωB97M-V": 11.9, "PBE0-D3(BJ)": 8.2, "r²SCAN-D4": -1.6, "LC-ωPBE-D3(BJ)": 10.8, "CCSD(T)": 19.7, "ωB97M-V in C-PCM": 6.5}, "energy_without_thermal_terms_by_ωB97M-V_kJ_per_mol": -55.5, "note": "By ωB97M-V, with the thermal terms, it lies under a neighbouring minimum, and so is no barrier from that side.", "centre": "Si2", "centre's_charge": 1.97, "centre's_neighbours": [{"atoms": "Si2–N5", "group": "NH₂, which leaves", "length_ang": 1.695, "bond_order": 0.85, "charge": -1.06, "hydrogen_bonds_accepted": 0}, {"atoms": "Si2–F1", "group": "F", "length_ang": 1.644, "bond_order": 0.58, "charge": -0.61, "hydrogen_bonds_accepted": 0, "angle_from_the_leaving_atom": 123}, {"atoms": "Si2–F3", "group": "F", "length_ang": 1.688, "bond_order": 0.52, "charge": -0.65, "hydrogen_bonds_accepted": 0, "angle_from_the_leaving_atom": 93}, {"atoms": "Si2–F4", "group": "F", "length_ang": 1.641, "bond_order": 0.58, "charge": -0.61, "hydrogen_bonds_accepted": 0, "angle_from_the_leaving_atom": 126}, {"atoms": "Si2–O8", "group": "OH₂", "length_ang": 1.84, "bond_order": 0.45, "charge": -0.76, "hydrogen_bonds_accepted": 0, "angle_from_the_leaving_atom": 90}], "other_changing_bonds": [{"atoms": "O6–H13", "length_ang": 1.127, "bond_order": 0.52}, {"atoms": "O6–H16", "length_ang": 1.458, "bond_order": 0.24}, {"atoms": "O7–H13", "length_ang": 1.324, "bond_order": 0.35}, {"atoms": "O8–H16", "length_ang": 1.056, "bond_order": 0.6}]}, {"point": "intermediate 2", "what": "an adduct", "molecules": "SiH₃NOF₃⁻ + 3 H₂O", "free_energy_at_25_C_kJ_per_mol": {"ωB97M-V": -66.7, "PBE0-D3(BJ)": -60.8, "r²SCAN-D4": -64.3, "LC-ωPBE-D3(BJ)": -62.5, "CCSD(T)": -63.8, "ωB97M-V in C-PCM": -69.5}, "energy_without_thermal_terms_by_ωB97M-V_kJ_per_mol": -150.7, "centre": "Si2", "centre's_charge": 1.96, "centre's_neighbours": [{"atoms": "Si2–N5", "group": "NH₂, which leaves", "length_ang": 1.734, "bond_order": 0.75, "charge": -1.02, "hydrogen_bonds_accepted": 1}, {"atoms": "Si2–F1", "group": "F", "length_ang": 1.723, "bond_order": 0.47, "charge": -0.64, "hydrogen_bonds_accepted": 1, "angle_from_the_leaving_atom": 91}, {"atoms": "Si2–F3", "group": "F", "length_ang": 1.717, "bond_order": 0.49, "charge": -0.66, "hydrogen_bonds_accepted": 0, "angle_from_the_leaving_atom": 91}, {"atoms": "Si2–F4", "group": "F", "length_ang": 1.648, "bond_order": 0.58, "charge": -0.61, "hydrogen_bonds_accepted": 0, "angle_from_the_leaving_atom": 122}, {"atoms": "Si2–O6", "group": "OH", "length_ang": 1.683, "bond_order": 0.68, "charge": -0.9, "hydrogen_bonds_accepted": 1, "angle_from_the_leaving_atom": 123}]}, {"point": "saddle 3", "what": "Between the two ends of its descents, H10 moves from O8 to N5.", "unstable_mode_per_cm": "979i", "that_mode_mostly_changes": ["N5–H10", "O8–H10"], "free_energy_at_25_C_kJ_per_mol": {"ωB97M-V": -27.5, "PBE0-D3(BJ)": -30.1, "r²SCAN-D4": -37.8, "LC-ωPBE-D3(BJ)": -27.4, "CCSD(T)": -23.3, "ωB97M-V in C-PCM": -31.5}, "energy_without_thermal_terms_by_ωB97M-V_kJ_per_mol": -99.7, "centre": "Si2", "centre's_charge": 1.98, "centre's_neighbours": [{"atoms": "Si2–N5", "group": "NH₂, which leaves", "length_ang": 1.856, "bond_order": 0.56, "charge": -0.91, "hydrogen_bonds_accepted": 1}, {"atoms": "Si2–F1", "group": "F", "length_ang": 1.699, "bond_order": 0.52, "charge": -0.65, "hydrogen_bonds_accepted": 0, "angle_from_the_leaving_atom": 175}, {"atoms": "Si2–F3", "group": "F", "length_ang": 1.662, "bond_order": 0.55, "charge": -0.6, "hydrogen_bonds_accepted": 1, "angle_from_the_leaving_atom": 88}, {"atoms": "Si2–F4", "group": "F", "length_ang": 1.655, "bond_order": 0.57, "charge": -0.62, "hydrogen_bonds_accepted": 0, "angle_from_the_leaving_atom": 91}, {"atoms": "Si2–O6", "group": "OH", "length_ang": 1.653, "bond_order": 0.74, "charge": -0.94, "hydrogen_bonds_accepted": 0, "angle_from_the_leaving_atom": 95}], "other_changing_bonds": [{"atoms": "N5–H10", "length_ang": 1.314, "bond_order": 0.42}, {"atoms": "O8–H10", "length_ang": 1.205, "bond_order": 0.44}]}, {"point": "intermediate 3", "what": "an adduct", "molecules": "SiH₄NOF₃ + OH⁻ + 2 H₂O", "free_energy_at_25_C_kJ_per_mol": {"ωB97M-V": -43.8, "PBE0-D3(BJ)": -44.3, "r²SCAN-D4": -51.8, "LC-ωPBE-D3(BJ)": -43.3, "CCSD(T)": -39.8, "ωB97M-V in C-PCM": -49.1}, "energy_without_thermal_terms_by_ωB97M-V_kJ_per_mol": -122.6, "centre": "Si2", "centre's_charge": 2.0, "centre's_neighbours": [{"atoms": "Si2–N5", "group": "NH₃, which leaves", "length_ang": 1.948, "bond_order": 0.45, "charge": -0.79, "hydrogen_bonds_accepted": 0}, {"atoms": "Si2–F1", "group": "F", "length_ang": 1.645, "bond_order": 0.57, "charge": -0.61, "hydrogen_bonds_accepted": 0, "angle_from_the_leaving_atom": 86}, {"atoms": "Si2–F3", "group": "F", "length_ang": 1.644, "bond_order": 0.57, "charge": -0.61, "hydrogen_bonds_accepted": 0, "angle_from_the_leaving_atom": 86}, {"atoms": "Si2–F4", "group": "F", "length_ang": 1.683, "bond_order": 0.54, "charge": -0.64, "hydrogen_bonds_accepted": 0, "angle_from_the_leaving_atom": 172}, {"atoms": "Si2–O6", "group": "OH", "length_ang": 1.622, "bond_order": 0.81, "charge": -0.98, "hydrogen_bonds_accepted": 0, "angle_from_the_leaving_atom": 94}]}, {"point": "saddle 4", "what": "Between the two ends of its descents, H15 moves from O6 to O7.", "unstable_mode_per_cm": "739i", "that_mode_mostly_changes": ["O7–H15", "O6–H15"], "free_energy_at_25_C_kJ_per_mol": {"ωB97M-V": -46.9, "PBE0-D3(BJ)": -47.7, "r²SCAN-D4": -55.8, "LC-ωPBE-D3(BJ)": -46.7, "CCSD(T)": -41.4, "ωB97M-V in C-PCM": -50.5}, "energy_without_thermal_terms_by_ωB97M-V_kJ_per_mol": -118.1, "note": "By ωB97M-V, with the thermal terms, it lies under a neighbouring minimum, and so is no barrier from that side.", "centre": "Si2", "centre's_charge": 1.98, "centre's_neighbours": [{"atoms": "Si2–N5", "group": "NH₃, which leaves", "length_ang": 1.972, "bond_order": 0.42, "charge": -0.78, "hydrogen_bonds_accepted": 0}, {"atoms": "Si2–F1", "group": "F", "length_ang": 1.651, "bond_order": 0.56, "charge": -0.62, "hydrogen_bonds_accepted": 0, "angle_from_the_leaving_atom": 85}, {"atoms": "Si2–F3", "group": "F", "length_ang": 1.651, "bond_order": 0.56, "charge": -0.62, "hydrogen_bonds_accepted": 0, "angle_from_the_leaving_atom": 85}, {"atoms": "Si2–F4", "group": "F", "length_ang": 1.694, "bond_order": 0.53, "charge": -0.65, "hydrogen_bonds_accepted": 0, "angle_from_the_leaving_atom": 170}, {"atoms": "Si2–O6", "group": "OH", "length_ang": 1.603, "bond_order": 0.89, "charge": -1.05, "hydrogen_bonds_accepted": 0, "angle_from_the_leaving_atom": 94}], "other_changing_bonds": [{"atoms": "O6–H15", "length_ang": 1.188, "bond_order": 0.44}, {"atoms": "O7–H15", "length_ang": 1.232, "bond_order": 0.41}]}, {"point": "intermediate 4", "what": "an adduct", "molecules": "SiH₃NOF₃⁻ + 3 H₂O", "free_energy_at_25_C_kJ_per_mol": {"ωB97M-V": -66.4, "PBE0-D3(BJ)": -62.3, "r²SCAN-D4": -68.4, "LC-ωPBE-D3(BJ)": -66.2, "CCSD(T)": -63.9, "ωB97M-V in C-PCM": -64.0}, "energy_without_thermal_terms_by_ωB97M-V_kJ_per_mol": -136.4, "centre": "Si2", "centre's_charge": 1.97, "centre's_neighbours": [{"atoms": "Si2–N5", "group": "NH₃, which leaves", "length_ang": 2.008, "bond_order": 0.4, "charge": -0.77, "hydrogen_bonds_accepted": 0}, {"atoms": "Si2–F1", "group": "F", "length_ang": 1.649, "bond_order": 0.57, "charge": -0.61, "hydrogen_bonds_accepted": 0, "angle_from_the_leaving_atom": 84}, {"atoms": "Si2–F3", "group": "F", "length_ang": 1.649, "bond_order": 0.57, "charge": -0.61, "hydrogen_bonds_accepted": 0, "angle_from_the_leaving_atom": 84}, {"atoms": "Si2–F4", "group": "F", "length_ang": 1.694, "bond_order": 0.53, "charge": -0.64, "hydrogen_bonds_accepted": 0, "angle_from_the_leaving_atom": 169}, {"atoms": "Si2–O6", "group": "O", "length_ang": 1.593, "bond_order": 0.91, "charge": -1.06, "hydrogen_bonds_accepted": 3, "angle_from_the_leaving_atom": 92}]}, {"point": "saddle 5", "what": "Between the two ends of its descents, Si2–N5 breaks.", "unstable_mode_per_cm": "59i", "that_mode_mostly_changes": ["Si2–N5"], "free_energy_at_25_C_kJ_per_mol": {"ωB97M-V": -53.1, "PBE0-D3(BJ)": -45.0, "r²SCAN-D4": -53.1, "LC-ωPBE-D3(BJ)": -42.7, "CCSD(T)": -53.1, "ωB97M-V in C-PCM": -57.1}, "energy_without_thermal_terms_by_ωB97M-V_kJ_per_mol": -121.3, "centre": "Si2", "centre's_charge": 2.02, "centre's_neighbours": [{"atoms": "Si2–N5", "group": "NH₃, which leaves", "length_ang": 2.9, "bond_order": 0.09, "charge": -0.85, "hydrogen_bonds_accepted": 0}, {"atoms": "Si2–F1", "group": "F", "length_ang": 1.611, "bond_order": 0.61, "charge": -0.59, "hydrogen_bonds_accepted": 0, "angle_from_the_leaving_atom": 75}, {"atoms": "Si2–F3", "group": "F", "length_ang": 1.611, "bond_order": 0.61, "charge": -0.59, "hydrogen_bonds_accepted": 0, "angle_from_the_leaving_atom": 74}, {"atoms": "Si2–F4", "group": "F", "length_ang": 1.631, "bond_order": 0.59, "charge": -0.61, "hydrogen_bonds_accepted": 0, "angle_from_the_leaving_atom": 169}, {"atoms": "Si2–O7", "group": "O", "length_ang": 1.557, "bond_order": 1.04, "charge": -1.09, "hydrogen_bonds_accepted": 2, "angle_from_the_leaving_atom": 81}]}, {"point": "the products' complex", "molecules": "SiH₂O₂F₃⁻ + NH₃ + 2 H₂O", "free_energy_at_25_C_kJ_per_mol": {"ωB97M-V": -106.5, "PBE0-D3(BJ)": -98.5, "r²SCAN-D4": -106.6, "LC-ωPBE-D3(BJ)": -101.7, "CCSD(T)": -104.1, "ωB97M-V in C-PCM": -113.8}, "energy_without_thermal_terms_by_ωB97M-V_kJ_per_mol": -184.2, "centre": "Si2", "centre's_charge": 1.99, "centre's_neighbours": [{"atoms": "Si2–N5", "group": "NH₃, which leaves", "length_ang": 3.866, "bond_order": 0, "charge": -0.83, "hydrogen_bonds_accepted": 1}, {"atoms": "Si2–F1", "group": "F", "length_ang": 1.65, "bond_order": 0.58, "charge": -0.61, "hydrogen_bonds_accepted": 0}, {"atoms": "Si2–F3", "group": "F", "length_ang": 1.721, "bond_order": 0.49, "charge": -0.66, "hydrogen_bonds_accepted": 0}, {"atoms": "Si2–F4", "group": "F", "length_ang": 1.701, "bond_order": 0.5, "charge": -0.66, "hydrogen_bonds_accepted": 0}, {"atoms": "Si2–O6", "group": "OH", "length_ang": 1.684, "bond_order": 0.67, "charge": -0.9, "hydrogen_bonds_accepted": 1}, {"atoms": "Si2–O8", "group": "OH", "length_ang": 1.658, "bond_order": 0.72, "charge": -0.92, "hydrogen_bonds_accepted": 1}]}], "barrier": {"at_25_C_kJ_per_mol": {"ωB97M-V": 39.6, "PBE0-D3(BJ)": 40.9, "r²SCAN-D4": 34.7, "LC-ωPBE-D3(BJ)": 45.9, "CCSD(T)": 43.1, "ωB97M-V in C-PCM": 38.0}, "range_over_the_methods_kJ_per_mol": 11.2, "that_range_as_percent_of_ωB97M-V's_barrier": 28, "by_ωB97M-V_it_runs": "from the separate reactants to saddle 1", "its_parts_by_ωB97M-V_kJ_per_mol": {"energy_in_a_vacuum": -82.6, "the_continuum": 58.7, "zero_point_energy": 9.4, "thermal_enthalpy": -2.4, "minus_T_times_entropy": 56.5}, "the_same_rise_by_the_structures'_B3LYP-D4_kJ_per_mol": 37.7}, "rates": [{"celsius": 25, "barrier_by_ωB97M-V_kJ_per_mol": 39.6, "log10_of_the_rate_per_second_with_1_mol_per_L_of_etchant": {"ωB97M-V": 5.9, "PBE0-D3(BJ)": 5.6, "r²SCAN-D4": 6.7, "LC-ωPBE-D3(BJ)": 4.8, "CCSD(T)": 5.2, "ωB97M-V in C-PCM": 6.1}, "log10_of_the_dilute_rate_constant_from_the_separate_reactants_by_ωB97M-V_L_per_mol_s": 5.9}, {"celsius": 80, "barrier_by_ωB97M-V_kJ_per_mol": 49.8, "log10_of_the_rate_per_second_with_1_mol_per_L_of_etchant": {"ωB97M-V": 5.5, "PBE0-D3(BJ)": 5.3, "r²SCAN-D4": 6.2, "LC-ωPBE-D3(BJ)": 4.6, "CCSD(T)": 5.0, "ωB97M-V in C-PCM": 6.1}}], "net_reaction": {"about": "That bond's reaction with the neutral reagent, between separate molecules in the continuum with no explicit water, each at 1 mol/L but for water, which is pure. Against eight measured equilibria, ωB97M-V's net reactions are 28 kJ/mol (109%) too favourable for the four in which HF replaces a borate's OH, and 6 (47%) off on average for the rest.", "smiles": "N[Si](F)(F)F + O >> N + O[Si](F)(F)F", "free_energy_at_25_C_kJ_per_mol": {"ωB97M-V": -31.1, "PBE0-D3(BJ)": -29.2, "r²SCAN-D4": -34.6, "LC-ωPBE-D3(BJ)": -27.1, "CCSD(T)": -33.2, "ωB97M-V in C-PCM": -37.5}, "energy_without_thermal_terms_by_ωB97M-V_kJ_per_mol": -23.5}, "other_saddles_or_held_points": {"about": "These are the structures' own B3LYP-D4 energies, with no thermal terms, above the reactants' complex. None is on the paths above.", "list": [{"between": ["the products' complex", "an adduct"], "is_a_saddle": true, "energy_kJ_per_mol": -102.9, "changing_bonds_ang": ["Si–N 2.95"]}, {"between": ["intermediate 4", "intermediate 2"], "is_a_saddle": true, "energy_kJ_per_mol": -62.3, "changing_bonds_ang": ["N–H 1.30", "O–H 1.21"]}, {"between": ["an adduct", "an adduct"], "is_a_saddle": true, "energy_kJ_per_mol": -62.0, "changing_bonds_ang": ["N–H 1.36", "O–H 1.17"]}, {"between": ["intermediate 2", "an adduct"], "is_a_saddle": true, "energy_kJ_per_mol": -61.3, "changing_bonds_ang": ["Si–O 2.37"]}, {"between": ["intermediate 4", "an adduct"], "is_a_saddle": true, "energy_kJ_per_mol": -58.7, "changing_bonds_ang": ["Si–O 2.72"]}, {"between": ["an adduct", "an adduct"], "is_a_saddle": true, "energy_kJ_per_mol": -52.1, "changing_bonds_ang": ["N–H 1.35", "O–H 1.17"]}]}, "starts_in_the_search": 8244, "series": ["Si–NH₂, with NH₂ or F on the centre, in which what changes is the number of F groups on the centre", "SiF₃ bound to N, in which what changes is the group that leaves", "MF₃–NH₂, in which what changes is the element M", "SiF₃–NH₂ with each etchant"], "structures_ang": {"the separate cluster": ["N 0.989 -0.352 -0.155", "Si -0.538 0.251 0.074", "F -1.089 0.936 -1.254", "F -0.552 1.334 1.240", "F -1.686 -0.782 0.483", "H 1.263 -0.832 -1.011", "H 1.614 -0.554 0.624"], "the reactants' complex": ["F 2.912 -1.491 -1.922", "Si 1.765 -0.736 -1.105", "F 2.568 0.124 -0.017", "F 1.160 0.379 -2.075", "N 0.620 -1.792 -0.562", "O -1.604 -0.692 0.668", "O -1.897 1.196 -1.060", "O 0.042 2.576 0.433", "O -0.027 0.503 2.319", "H 0.868 -2.752 -0.332", "H -0.262 -1.466 -0.095", "H -2.386 -1.158 0.996", "H -1.516 0.858 -1.883", "H -1.839 0.414 -0.399", "H 0.118 1.904 1.148", "H -0.627 2.177 -0.169", "H -0.676 -0.017 1.718", "H 0.781 -0.029 2.336"], "saddle 1": ["F 1.473 -0.489 -2.368", "Si 0.051 -1.111 -1.980", "F -0.054 -2.432 -2.884", "F -1.015 -0.115 -2.633", "N -0.181 -1.548 -0.405", "O 0.349 1.789 -0.781", "O 2.066 0.875 1.263", "O -1.950 1.455 0.818", "O -0.219 -0.031 1.981", "H -0.187 -0.954 0.450", "H -0.350 -2.530 -0.192", "H 1.023 1.519 -0.118", "H 2.584 0.122 0.943", "H 1.199 0.467 1.634", "H -0.500 1.739 -0.290", "H -2.580 0.869 0.374", "H -0.377 -0.460 2.834", "H -1.332 0.833 1.353"], "intermediate 1": ["F 2.692 0.630 -1.144", "Si 1.187 0.438 -1.767", "F 1.617 1.309 -3.145", "F 1.025 -0.934 -2.651", "N -0.111 1.464 -1.401", "O -1.508 -1.602 0.027", "O -1.649 -0.418 2.254", "O 0.689 0.501 2.018", "O 0.839 -0.614 -0.286", "H -0.346 2.267 -1.977", "H -0.724 1.348 -0.601", "H -1.532 -2.555 0.201", "H -1.635 -1.131 0.961", "H -2.314 0.284 2.248", "H 1.235 0.097 2.710", "H -0.294 0.154 2.180", "H -0.073 -1.083 -0.256", "H 0.901 -0.154 0.630"], "saddle 2": ["F 0.730 -1.755 0.518", "Si -0.677 -1.344 1.264", "F -0.665 -2.789 2.138", "F -1.967 -1.856 0.388", "N -0.743 -0.395 2.666", "O -0.781 -0.002 -2.259", "O 1.384 1.130 -2.418", "O -0.737 0.184 0.240", "O 1.344 1.749 0.083", "H -0.836 0.615 2.665", "H -0.731 -0.800 3.597", "H 2.142 1.383 0.493", "H 0.213 0.511 -2.396", "H 1.433 1.552 -0.924", "H 0.068 0.794 0.315", "H -0.827 0.039 -0.802", "H -0.667 -0.914 -2.563", "H 1.314 1.898 -3.004"], "intermediate 2": ["F -1.095 1.038 -1.250", "Si 0.357 0.202 -1.655", "F 1.785 -0.638 -2.103", "F 0.210 0.756 -3.200", "N 1.228 1.095 -0.450", "O -0.434 -1.248 -1.332", "O -2.450 0.869 1.169", "O -1.122 -1.611 1.374", "O 1.276 -0.340 1.998", "H 1.258 0.178 1.146", "H 2.235 1.182 -0.567", "H 0.117 -2.023 -1.517", "H -2.085 -0.019 1.382", "H -2.030 1.059 0.308", "H -0.976 -1.570 0.403", "H -0.285 -1.232 1.730", "H 1.182 0.326 2.695", "H 0.830 1.976 -0.131"], "saddle 3": ["F -1.441 0.921 -2.860", "Si -1.304 0.338 -1.270", "F -0.903 1.882 -0.804", "F -2.916 -0.036 -1.320", "N -1.224 -0.153 0.518", "O -0.180 -0.766 -1.769", "O 1.656 2.338 0.521", "O 1.079 -0.101 1.535", "O 1.360 -2.242 0.003", "H -0.037 -0.105 1.080", "H -1.837 0.437 1.088", "H 0.301 -1.315 -1.106", "H 1.513 1.455 0.957", "H 0.856 2.441 -0.020", "H 2.251 -2.297 -0.373", "H 0.998 -0.195 2.496", "H 1.395 -1.492 0.665", "H -1.565 -1.108 0.658"], "intermediate 3": ["F -0.592 -0.402 2.839", "Si 0.640 -0.695 1.789", "F 2.048 0.104 2.074", "F 1.162 -1.970 2.757", "N 0.060 0.926 0.880", "O 0.446 -1.627 0.475", "O -0.411 -0.744 -1.735", "O -2.498 0.259 -0.551", "O 1.362 1.156 -1.833", "H -0.909 0.844 0.529", "H 2.243 0.754 -1.838", "H 0.088 1.741 1.500", "H -0.484 -1.437 -2.407", "H 0.644 1.149 0.058", "H 0.096 -1.268 -0.440", "H -2.848 0.985 -1.087", "H 0.713 0.379 -1.902", "H -1.759 -0.155 -1.110"], "saddle 4": ["F -0.571 -0.428 2.855", "Si 0.648 -0.727 1.782", "F 2.056 0.084 2.068", "F 1.189 -1.992 2.771", "N 0.057 0.942 0.913", "O 0.431 -1.615 0.465", "O -0.384 -0.822 -1.670", "O -2.539 0.298 -0.597", "O 1.344 1.181 -1.871", "H -0.910 0.869 0.566", "H 2.239 0.810 -1.878", "H 0.090 1.744 1.549", "H -0.426 -1.563 -2.291", "H 0.636 1.179 0.095", "H 0.032 -1.237 -0.588", "H -2.824 1.036 -1.155", "H 0.734 0.388 -1.906", "H -1.801 -0.147 -1.108"], "intermediate 4": ["F -0.408 -2.380 -0.867", "Si 0.603 -1.266 -0.192", "F 2.194 -1.429 -0.594", "F 0.837 -2.285 1.140", "N 0.454 -0.346 -1.971", "O 0.047 0.018 0.570", "O -2.341 0.932 -0.194", "O -0.238 0.129 3.183", "O 1.030 2.427 0.019", "H -0.511 -0.056 -2.155", "H 1.022 0.506 -1.993", "H 0.749 -0.925 -2.763", "H -2.994 0.314 0.165", "H -1.458 0.570 0.105", "H 0.161 -0.669 3.557", "H -0.109 0.039 2.188", "H 0.653 1.522 0.221", "H 0.308 2.900 -0.418"], "saddle 5": ["F -0.237 -2.856 -0.555", "Si -0.174 -2.035 0.830", "F -1.677 -1.932 1.399", "F 0.388 -3.217 1.804", "N -1.589 -0.309 -1.021", "O 0.542 2.662 -0.850", "O 0.746 -0.781 0.914", "O 1.808 0.197 -1.327", "O -0.308 1.569 1.600", "H -0.944 -0.038 -1.765", "H -1.839 0.550 -0.527", "H 0.191 1.889 2.366", "H -2.440 -0.645 -1.476", "H 0.199 2.403 0.035", "H 1.440 -0.201 -0.486", "H 2.768 0.212 -1.202", "H 1.038 1.859 -1.126", "H 0.088 0.675 1.387"], "the products' complex": ["F -1.424 2.016 -1.968", "Si -0.344 1.099 -1.122", "F -0.416 2.263 0.143", "F -0.264 0.028 -2.441", "N -1.422 0.257 2.494", "O 1.304 1.387 -1.311", "O 0.432 -2.461 -0.214", "O -0.923 -0.113 -0.150", "O 2.734 -1.056 -1.076", "H -1.717 -0.610 2.951", "H -2.155 0.947 2.673", "H -0.590 0.582 2.993", "H 2.312 -0.179 -1.201", "H 0.060 -3.016 -0.916", "H 1.988 -1.627 -0.787", "H -0.125 -1.639 -0.216", "H -1.101 0.093 0.824", "H 1.651 2.030 -0.676"]}, "run_times": ["search by a learned potential (OrbMol-v2) plus a model of solvation, 2 runs (11 to 18 atoms): 298 to 951 s each on 16 vCPUs (AMD EPYC).", "convergence of saddles, with the descents to their ends, by B3LYP-D4 in C-PCM water, in PySCF, 13 runs (18 atoms): 149 to 594 s each on 8 vCPUs (AMD EPYC, Intel Xeon).", "relaxation of the lowest candidates by B3LYP-D4 in C-PCM water, in PySCF, 7 runs (18 atoms): 25 to 286 s each on 8 vCPUs (AMD EPYC, Intel Xeon).", "vibrations by B3LYP-D4 in C-PCM water, in PySCF, 11 runs (18 atoms): 182 to 395 s each on 16 vCPUs (AMD EPYC, Intel Xeon).", "def2-TZVPD single points in PySCF, in four functionals in SMD water, and in ωB97M-V also in C-PCM and a vacuum, 19 runs (3 to 18 atoms): 14 to 420 s each on 4 vCPUs (AMD EPYC, Intel Xeon).", "search by a learned potential (OrbMol-v2) plus a model of solvation, 4 runs (3 to 7 atoms): 10 to 131 s each on 4 vCPUs (AMD EPYC).", "relaxation of the lowest candidates by B3LYP-D4 in C-PCM water, in PySCF, 5 runs (3 to 11 atoms): 16 to 108 s each on 4 vCPUs (AMD EPYC, Intel Xeon).", "vibrations by B3LYP-D4 in C-PCM water, in PySCF, 5 runs (3 to 11 atoms): 7 to 101 s each on 4 vCPUs (AMD EPYC)."]}